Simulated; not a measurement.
{"conductor": "Os2Al3 (Os2Al3 type)", "space_group": "I4/mmm (139)", "shape": "a free-standing (110) film", "atoms_in_the_bare_cut's_repeat": "Al18Os12", "nominal_thickness_nm_at_r²SCAN's_lattice": 1.32, "series": ["The (110) films of Os2Al3 (Os2Al3 type)", "Conductors' bare films of about 1.15 nm in thickness"], "about": "The ballistic conductance counts the channels that are open along the current, with the atoms at rest. It's the most that this perfect periodic structure could pass, with ideal contacts, and isn't a resistivity: a real line conducts far less once it's longer than a mean free path, and roughness can scatter its surface's states most.", "method": "Plane-wave PAW DFT in VASP, in r²SCAN, PBEsol, RPBE and PBEsol+SOC, at 450 eV, with the datasets Al and Os, about 15 Å of vacuum and no dipole correction. The structure is r²SCAN's, and in PBEsol and RPBE it's scaled evenly to that method's own bulk volume, without being relaxed again. PBEsol+SOC adds spin–orbit coupling to PBEsol's converged potential, without further self-consistency. The self-consistent run, which gives the work function, has a Gaussian smearing of 0.06 eV, and k-points that span 60 Å or more. In its fixed potential we took the bands and their slopes at 88 k-points in r²SCAN. Our own script then continued each level linearly across its cell of that mesh, found the chemical potential at 300 K, and averaged the number of open channels over the electrons' energies. The bulk's values are calculated likewise, along the same direction. The nominal thickness is that of a layer that holds the conductor's atoms at the bulk's mean volume for an atom. The excess energy is at 0 K, over as much of the bulk crystal as its atoms make. 1 fΩ m² is 10⁻¹⁵ Ω m², and one quantum is 77.5 µS.", "structure_found_by": "It's a flat cut through the crystal. It keeps r²SCAN's bulk lattice along its plane, in the shortest repeat. PBEsol relaxed all its atoms, both as cut and from a shaken start with no symmetry. The shaken one ended no lower, to within 9 meV, so r²SCAN then relaxed the other. Longer repeats and other packings weren't searched, so it needn't be the lowest form, and a real film might reconstruct or break up. r²SCAN's relaxation has 0.1 eV of smearing, and k-points that span 40 Å or more. With those it also tried a start with parallel moments and one with mixed signs. No moment of 0.1 μB stayed that lowers the cell by 3 meV, so the final runs start with no spin.", "tests": "Our sums gave free electrons' exact conductance within 1% in one, two and three dimensions, but they can miscount at a node or a small gap, usually upwards, unless the mesh there is very fine. Several metals' bulk conductances are within about 1% of those that a second code, our DFT code, gave by another method, and CoSi's and CuAl2's within 3%. A finer mesh moved most tested bulks' by at most about 1%. In seven films, of Cu, Ru, Mo, NiAl, MoP, CoSi and NbAs, a cutoff of 600 eV, 5 Å more vacuum, denser k-points or a finer mesh for the bands moved r²SCAN's conductance by at most 1.1%, its excess energy by 0.4% and its work function by 0.03 eV (0.7%). ", "lab_check": "The conductance hasn't been checked against measurements. The work functions missed our check, on 24 clean faces of ten elements, in films of 1.5 nm or more, against Derry, Kern and Worth's recommended values (as arXiv:1902.07811 quotes them). On average r²SCAN's were 0.28 eV (5.9%) off, PBEsol's 0.20 eV (4.2%) and RPBE's 0.41 eV (8.7%), mostly too low, where our mark was 5%. Their changes between faces were 38 to 43% off, against a mark of 35%, though about 89% had the right sign.", "results": {"r²SCAN": {"ballistic_conductance_along": {"[1-10]": {"in_quanta_of_2e2_over_h_per_nm_of_width": 9.9, "per_area_of_the_cross_section_per_fOhm_m2": 0.582, "the_bulk's_per_fOhm_m2": 0.558, "over_the_bulk's": 1.04, "quanta_with_the_chemical_potential_shifted_by_eV": {"-0.2": 11.0, "-0.1": 11.0, "+0.1": 8.08, "+0.2": 6.47}, "conductivity_over_the_bulk's_if_all_states_had_one_lifetime": 0.619}, "[1-1-1]": {"in_quanta_of_2e2_over_h_per_nm_of_width": 7.38, "per_area_of_the_cross_section_per_fOhm_m2": 0.434, "the_bulk's_per_fOhm_m2": 0.3, "over_the_bulk's": 1.45, "quanta_with_the_chemical_potential_shifted_by_eV": {"-0.2": 7.77, "-0.1": 7.86, "+0.1": 5.74, "+0.2": 5.25}, "conductivity_over_the_bulk's_if_all_states_had_one_lifetime": 1.03}}, "density_of_states_at_the_chemical_potential_per_eV_and_atom_of_the_conductor": 0.627, "the_bulk's_density_of_states": 0.296, "work_function_eV": 4.87, "excess_energy_eV_per_atom": 0.307, "excess_energy_per_nominal_surface_J_m2": 2.37}, "PBEsol": {"lengths_scaled_by": 0.9995, "ballistic_conductance_along": {"[1-10]": {"in_quanta_of_2e2_over_h_per_nm_of_width": 9.42, "per_area_of_the_cross_section_per_fOhm_m2": 0.554, "the_bulk's_per_fOhm_m2": 0.579, "over_the_bulk's": 0.957, "quanta_with_the_chemical_potential_shifted_by_eV": {"-0.2": 11.6, "-0.1": 11.2, "+0.1": 7.75, "+0.2": 6.61}, "conductivity_over_the_bulk's_if_all_states_had_one_lifetime": 0.547}, "[1-1-1]": {"in_quanta_of_2e2_over_h_per_nm_of_width": 7.61, "per_area_of_the_cross_section_per_fOhm_m2": 0.448, "the_bulk's_per_fOhm_m2": 0.31, "over_the_bulk's": 1.44, "quanta_with_the_chemical_potential_shifted_by_eV": {"-0.2": 8.28, "-0.1": 8.69, "+0.1": 5.68, "+0.2": 5.47}, "conductivity_over_the_bulk's_if_all_states_had_one_lifetime": 1.06}}, "density_of_states_at_the_chemical_potential_per_eV_and_atom_of_the_conductor": 0.684, "the_bulk's_density_of_states": 0.339, "work_function_eV": 4.92, "excess_energy_eV_per_atom": 0.308, "excess_energy_per_nominal_surface_J_m2": 2.38}, "RPBE": {"lengths_scaled_by": 1.0121, "ballistic_conductance_along": {"[1-10]": {"in_quanta_of_2e2_over_h_per_nm_of_width": 9.45, "per_area_of_the_cross_section_per_fOhm_m2": 0.549, "the_bulk's_per_fOhm_m2": 0.557, "over_the_bulk's": 0.985, "quanta_with_the_chemical_potential_shifted_by_eV": {"-0.2": 11.5, "-0.1": 11.0, "+0.1": 7.54, "+0.2": 6.11}, "conductivity_over_the_bulk's_if_all_states_had_one_lifetime": 0.568}, "[1-1-1]": {"in_quanta_of_2e2_over_h_per_nm_of_width": 7.44, "per_area_of_the_cross_section_per_fOhm_m2": 0.432, "the_bulk's_per_fOhm_m2": 0.299, "over_the_bulk's": 1.44, "quanta_with_the_chemical_potential_shifted_by_eV": {"-0.2": 8.01, "-0.1": 8.29, "+0.1": 5.56, "+0.2": 5.21}, "conductivity_over_the_bulk's_if_all_states_had_one_lifetime": 1.05}}, "density_of_states_at_the_chemical_potential_per_eV_and_atom_of_the_conductor": 0.707, "the_bulk's_density_of_states": 0.349, "work_function_eV": 4.7, "excess_energy_eV_per_atom": 0.262, "excess_energy_per_nominal_surface_J_m2": 1.98}, "PBEsol+SOC": {"lengths_scaled_by": 0.9995, "ballistic_conductance_along": {"[1-10]": {"in_quanta_of_2e2_over_h_per_nm_of_width": 8.39, "per_area_of_the_cross_section_per_fOhm_m2": 0.493, "the_bulk's_per_fOhm_m2": 0.554, "over_the_bulk's": 0.89, "quanta_with_the_chemical_potential_shifted_by_eV": {"-0.2": 8.62, "-0.1": 9.3, "+0.1": 7.2, "+0.2": 5.63}, "conductivity_over_the_bulk's_if_all_states_had_one_lifetime": 0.507}, "[1-1-1]": {"in_quanta_of_2e2_over_h_per_nm_of_width": 5.27, "per_area_of_the_cross_section_per_fOhm_m2": 0.31, "the_bulk's_per_fOhm_m2": 0.288, "over_the_bulk's": 1.07, "quanta_with_the_chemical_potential_shifted_by_eV": {"-0.2": 6.68, "-0.1": 6.17, "+0.1": 4.52, "+0.2": 3.62}, "conductivity_over_the_bulk's_if_all_states_had_one_lifetime": 0.637}}, "density_of_states_at_the_chemical_potential_per_eV_and_atom_of_the_conductor": 0.644, "the_bulk's_density_of_states": 0.395}}, "agreement_on_the_conductance_per_area": {"[1-10]": {"range_across_methods_as_percent_of_their_mean": 16, "it_is": "above the bulk's in some methods, and below it in others"}, "[1-1-1]": {"range_across_methods_as_percent_of_their_mean": 34, "it_is": "above the bulk's in every method"}}, "inside_the_film": {"about": "In r²SCAN. The shares of the conductance along [1-10] weigh each state by its projections on the atoms' spheres, which favour d orbitals.", "layers": 6, "spacings_of_the_top_layers_in_the_bulk_and_here_A": [[2.196, 2.205], [2.196, 2.187], [2.196, 2.201]], "percent_of_the_conductance_by_layer_from_the_top": [["Al3Os2", 27.7], ["Al3Os2", 12.2], ["Al3Os2", 10.1], ["Al3Os2", 10.1], ["Al3Os2", 12.2], ["Al3Os2", 27.7]]}, "structure_in_r²SCAN": {"repeat_A": [[4.3928, 0.0, 0.0], [2.1964, 7.0801, 0.0]], "currents'_directions": {"[1-10]": [1.0, 0.0, 0.0], "[1-1-1]": [0.296, 0.955, 0.0]}, "atoms_A": [["Os", 4.393, 1.446, 7.588], ["Os", 2.196, 5.634, 7.588], ["Al", 4.393, 4.274, 7.393], ["Al", 2.196, 2.806, 7.393], ["Al", 2.196, 0.0, 7.574], ["Os", 2.196, 1.549, 9.714], ["Os", 4.393, 5.531, 9.714], ["Al", 2.196, 4.29, 9.688], ["Al", 4.393, 2.79, 9.688], ["Al", 0.0, 0.0, 9.756], ["Os", 4.393, 1.526, 11.903], ["Os", 2.196, 5.554, 11.903], ["Al", 4.393, 4.298, 11.901], ["Al", 2.196, 2.782, 11.901], ["Al", 2.196, 0.0, 11.89], ["Os", 2.196, 1.526, 14.097], ["Os", 4.393, 5.554, 14.097], ["Al", 2.196, 4.298, 14.099], ["Al", 4.393, 2.782, 14.099], ["Al", 0.0, 0.0, 14.11], ["Os", 4.393, 1.549, 16.286], ["Os", 2.196, 5.531, 16.286], ["Al", 4.393, 4.29, 16.312], ["Al", 2.196, 2.79, 16.312], ["Al", 2.196, 0.0, 16.244], ["Os", 2.196, 1.446, 18.412], ["Os", 4.393, 5.634, 18.412], ["Al", 2.196, 4.274, 18.607], ["Al", 4.393, 2.806, 18.607], ["Al", 0.0, 0.0, 18.426]]}, "run_times": ["r²SCAN relaxation of a bulk crystal, in VASP, 2 runs (5 atoms): 570 to 587 s each on 16 vCPUs (AMD EPYC, Intel Xeon).", "r²SCAN bands of a bulk crystal, in VASP (5 atoms): 2,963 s on 32 vCPUs (AMD EPYC).", "PBEsol relaxation of a bulk crystal, in VASP, 2 runs (5 atoms): 87 to 147 s each on 16 vCPUs (AMD EPYC).", "PBEsol bands of a bulk crystal, in VASP (5 atoms): 611 s on 32 vCPUs (AMD EPYC).", "RPBE relaxation of a bulk crystal, in VASP, 2 runs (5 atoms): 107 to 230 s each on 16 vCPUs (AMD EPYC).", "RPBE bands of a bulk crystal, in VASP (5 atoms): 566 s on 32 vCPUs (AMD EPYC).", "PBEsol bands with spin–orbit coupling of a bulk crystal, in VASP (5 atoms): 3,142 s on 32 vCPUs (Intel Xeon).", "PBEsol relaxation of a film, in VASP, 2 runs (30 atoms): 494 to 926 s each on 32 vCPUs (AMD EPYC).", "r²SCAN relaxation of a film, in VASP (30 atoms): 950 s on 32 vCPUs (AMD EPYC).", "r²SCAN single point of a film, in VASP, 2 runs (30 atoms): 1,070 to 1,681 s each on 32 vCPUs (AMD EPYC).", "r²SCAN bands of a film, in VASP (30 atoms): 2,408 s on 32 vCPUs (AMD EPYC).", "r²SCAN single point of a bulk crystal, in VASP (5 atoms): 930 s on 16 vCPUs (Intel Xeon).", "PBEsol bands of a film, in VASP (30 atoms): 1,000 s on 32 vCPUs (AMD EPYC).", "PBEsol single point of a bulk crystal, in VASP (5 atoms): 348 s on 16 vCPUs (Intel Xeon).", "RPBE bands of a film, in VASP (30 atoms): 1,344 s on 32 vCPUs (Intel Xeon).", "RPBE single point of a bulk crystal, in VASP (5 atoms): 496 s on 16 vCPUs (AMD EPYC).", "PBEsol bands with spin–orbit coupling of a film, in VASP (30 atoms): 4,037 s on 32 vCPUs (AMD EPYC)."]}